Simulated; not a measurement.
{"formula": "Ba4PdRe2O12", "space_group": "C2/m", "property": "electric field gradients and quadrupole couplings", "method": {"name": "r²SCAN", "program": "dft", "known_error": "In our tests on 74 crystals, 83 quadrupole couplings of various elements lay typically 10% from the measured ones, and within 25% four times in five, though small ones can be far off."}, "notes": ["The gradients are for atoms at rest. Vzz is the tensor's principal value of largest size. A coupling is the size of eQVzz/h, for the isotope's tabulated quadrupole moment Q (Stone, IAEA, INDC(NDS)-0833, 2021). A site's number counts its element's sites in the structure's order. The gradients are calculated with harder PAW data than usual, which can change the gradients at elements other than Re by about a tenth.", "Spin–orbit coupling is left out, which can move the gradients at and beside Re. In our tests it moved some heavy elements' by next to nothing, and Bi's in Bi₂Se₃ by over half.", "The remaining notes are on the crystal's structure and ground state.", "In our tests on compounds of Rh, Ir, Pd, Pt or Au with oxygen or a halogen, the gap in r²SCAN was typically 30 to 50% narrower than HSE06's, which may itself be too wide."], "caution": "Some of these results are doubtful; see the notes after them.", "structure": {"cell": {"a": 10.355, "b": 5.59, "c": 9.858, "beta": 105.88}, "sites": [["Ba", "4i", 0.1379, 0, 0.3949], ["Ba", "4i", 0.275, 0, 0.8616], ["Pd", "2a", 0, 0, 0], ["Re", "4i", 0.4417, 0, 0.2641], ["O", "4i", 0.2789, 0, 0.1282], ["O", "4i", 0.3787, 0, 0.6321], ["O", "8j", 0.0011, 0.2508, 0.1495], ["O", "8j", 0.1097, 0.2635, 0.6361]], "relaxed_in": "r²SCAN", "starting_structure": "a guess, made by putting other elements into another crystal's structure, and relaxing or resizing it with learned potentials"}, "values": {"sites": {"Ba1": {"Vzz_1e21_V_per_m2": 6.8, "asymmetry": 0.06, "isotope": "137Ba", "quadrupole_coupling_size_MHz": 38.8, "highest_NQR_line_MHz": 19.4}, "Ba2": {"Vzz_1e21_V_per_m2": -6.3, "asymmetry": 0.41, "isotope": "137Ba", "quadrupole_coupling_size_MHz": 35.9, "highest_NQR_line_MHz": 18.5}, "Pd": {"Vzz_1e21_V_per_m2": null}, "Re": {"Vzz_1e21_V_per_m2": -22.4, "asymmetry": 0.04, "Vzz_axis": "towards a neighbouring O", "isotope": "187Re", "quadrupole_coupling_size_MHz": 1053, "highest_NQR_line_MHz": 316}, "O1": {"Vzz_1e21_V_per_m2": 2.97, "asymmetry": 0.7, "isotope": "17O", "quadrupole_coupling_size_MHz": 1.84, "highest_NQR_line_MHz": 0.51}, "O2": {"Vzz_1e21_V_per_m2": -2.79, "asymmetry": 0.96, "isotope": "17O", "quadrupole_coupling_size_MHz": 1.73, "highest_NQR_line_MHz": 0.459}, "O3": {"Vzz_1e21_V_per_m2": 9.61, "asymmetry": 0.16, "isotope": "17O", "quadrupole_coupling_size_MHz": 5.95, "highest_NQR_line_MHz": 1.77}, "O4": {"Vzz_1e21_V_per_m2": 1.58, "asymmetry": 0.94, "isotope": "17O", "quadrupole_coupling_size_MHz": 0.976, "highest_NQR_line_MHz": 0.261}}}, "ground_state": {"method": "r²SCAN", "program": "dft", "energy_above_hull_meV_per_atom": 0, "magnetic_order": "none"}, "notes_on_the_results": {"notes": ["In 10²¹ V/m², Vzz comes out as −20.4 (asymmetry 0.06) at Pd. That isn't given as a value, since it's what is left of large parts that cancel, on which our codes have disagreed.", "By Löwdin's projections, Re's d orbitals hold 4.54 electrons, and dxy + dx²−y² − (dxz + dyz)/2 − dz² is 0.00, with z along the axis of Vzz. These counts move charge from anions to cations, so they compare only between sites with like neighbours, and to about 0.03 electron. A positive imbalance makes Vzz more positive, but uneven p orbitals, which aren't counted, often outweigh it.", "Where the asymmetry is near 1, Vzz's sign and axis say little."]}, "run_times": {"this_property": ["r²SCAN single point with electric field gradients (19 atoms, 147 k-points, 800 eV cutoff): 23 s on 16 vCPUs (AMD EPYC).", "r²SCAN single point (19 atoms, 147 k-points): 7 s on 16 vCPUs (AMD EPYC).", "Together these used 8.0 vCPU-minutes."]}}